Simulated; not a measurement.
{"formula": "SrV6O11", "space_group": "Cc", "property": "band gap and magnetic moments under pressure", "method": {"name": "r²SCAN+U (U = 1 eV on V), from cells of slightly less and more volume with the shape and atoms relaxed, at 0 K", "program": "dft", "known_error": "In our tests of r²SCAN on nine mostly stiff crystals without moments, the gap's dE/d ln V was on average 1.0 eV from the measured one and its dE/dP 7 meV per GPa, though a soft crystal's error per GPa can be many times that, and those tests say nothing of a magnet's slopes."}, "notes": ["The remaining notes are on the crystal's structure and ground state.", "In our tests on oxides, the gap in r²SCAN with a U missed measured ones by 0.5 eV on average, and was about as often too wide as too narrow.", "r²SCAN+U can choose the wrong magnetic order, or give one to a crystal that really has none.", "With a U, an order of the d orbitals can distort a crystal far more than it really does."], "caution": "Some of these results are doubtful; see the notes after them.", "values": {"gap_slope_with_pressure_meV_per_GPa": null, "gap_slope_with_log_volume_eV": null, "least_direct_gap_slope_with_log_volume_eV": null, "log_moment_slope_with_log_volume": 0.23, "hydrostatic_bulk_modulus_GPa": 191}, "structure": {"cell": {"a": 5.865, "b": 9.997, "c": 13.029, "beta": 90.26}, "sites": [["Sr", "4a", 0, 0.1691, 0], ["V", "4a", 0.0009, 0.4993, 0.6049], ["V", "4a", 0.0057, 0.0025, 0.7487], ["V", "4a", 0.0057, 0.1631, 0.4974], ["V", "4a", 0.0069, 0.499, 0.893], ["V", "4a", 0.2531, 0.2481, 0.7483], ["V", "4a", 0.2553, 0.2507, 0.2496], ["O", "4a", 0.0029, 0.1624, 0.3396], ["O", "4a", 0.0041, 0.1622, 0.6572], ["O", "4a", 0.006, 0.3272, 0.1674], ["O", "4a", 0.01, 0.3251, 0.8309], ["O", "4a", 0.0104, 0.3491, 0.4991], ["O", "4a", 0.2326, 0.4223, 0.9997], ["O", "4a", 0.2444, 0.0841, 0.8317], ["O", "4a", 0.2449, 0.085, 0.1671], ["O", "4a", 0.2698, 0.0825, 0.4989], ["O", "4a", 0.2746, 0.4138, 0.3309], ["O", "4a", 0.2761, 0.4141, 0.6697]], "relaxed_in": "r²SCAN+U (U = 1 eV on V)", "starting_structure": "a measured one from the Crystallography Open Database"}, "ground_state": {"method": "r²SCAN+U", "program": "dft", "energy_above_hull_meV_per_atom": 5, "band_gap_eV": 0.38, "magnetic_order": "ferrimagnetic"}, "notes_on_the_results": {"notes": ["With 1% less and more volume (steps of 0.01 in ln V), and the shape and atoms relaxed, in the same magnetic order, the pressure changes by +1.95 and −1.87 GPa, which is a bulk modulus of 191 GPa. Each 1% of volume changes a by 0.33%, b by 0.29% and c by 0.39%, and the angles too.", "The r²SCAN+U gap changes by +13 meV when squeezed and by −5 meV when stretched. Those make no single slope. The squeezed side alone gives a dE/d ln V of −1.31 eV and the stretched side −0.51, and neither counts as a result.", "The least direct gap changes by +15 meV when squeezed and by −4 meV when stretched. Those make no single slope. The squeezed side alone gives a dE/d ln V of −1.50 eV and the stretched side −0.37, and neither counts as a result.", "The integral of the spin density's size, which is 0.58 μB per atom, changes by −0.22% when squeezed and by +0.23% when stretched, so d ln m/d ln V is 0.23. The net moment doesn't change.", "The remaining notes are on the crystal's structure and ground state.", "The crystal's structure is within 0.1 Å of space group Ama2.", "The crystal's relaxation began in space group P6_3mc with 36 atoms in the primitive cell, and didn't keep that symmetry."]}, "run_times": {"this_property": ["r²SCAN+U relaxation in a fixed cell, 9 runs (36 atoms, 120 k-points, spin-polarised): from 4.6 min (1 step) to 67 min (15 steps) on 16 vCPUs, summing to 3.2 h.", "r²SCAN+U single point with band energies, 3 runs (36 atoms, 120 k-points, bands at 35 k-points, spin-polarised): 3.5 to 6.6 min each on 16 vCPUs (AMD EPYC), summing to 15 min.", "Together these used 56 vCPU-hours."]}}